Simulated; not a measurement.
{"material": "amorphous Pr₀.₇Ga₀.₃O₁.₅ on Ge", "family": "amorphous insulators on silicon, germanium and other cubic channels", "design": {"channel": "Ge", "host": "Pr", "guest": "Ga", "share": 0.3, "nitrogen": 0}, "what": "one periodic stack of amorphous Pr₀.₇Ga₀.₃O₁.₅ and Ge(001), with two interfaces", "formula": "Ga15Pr35Ge88O91", "method": "A stack is periodic, with two abrupt interfaces on Ge(001), and has no native oxide, interlayer, hydrogen or fixed charge. The insulator has just enough extra anions to take the electrons of the faces' cut bonds. The insulator was melted and quenched between the faces by the learned potential PET-MAD, with every mass set to 25 u, under restraints that keep the channel whole, its back bonds free of anions, the anions apart and the film unpolarised. Then r²SCAN relaxed it for up to about eight steps at one k-point, with the channel's inner planes held, and lined up the two sides by the potentials at their atoms. The insulator's edges are medians over 6 cells of the glass alone, which PET-MAD quenched and r²SCAN relaxed. They are from PBE0 with 1/ε∞ of exact exchange, in one snapshot of PET-MAD's zero-point and 300 K vibrations. The channel's edges are HSE06's at r²SCAN's lattice, with the valence edge raised as spin–orbit coupling raises r²SCAN's. The code is our DFT code, but for the channel's lattice and spin–orbit shift and the glass's ε∞, which are VASP's.", "check_against_measurements": {"summary": "This method failed its check, against internal photoemission from one group on 12 channels and photoemission from seven groups on silicon. Between channels, a change in the insulator's conduction edge over the channel's valence edge was 0.68 eV off (root mean square), where 0.5 was allowed and predicting no change gives 0.70. A change of insulator was 0.69 eV off for electrons, against 0.64, and 0.87 for holes, against 0.92. Without silica, both were about twice as far off as predicting no change. Against internal photoemission, the conduction edges of insulators other than silica lay 0.5 eV too low on silicon, on average, and 0.5 eV too high on germanium. Barriers for holes were 0.7 eV too high on average, and Al₂O₃'s and HfO₂'s on silicon 0.9 to 2.3 eV too high. Nine of the alloy channels weren't compared, SiGe among them. The channel's gap, which the barrier for electrons subtracts, is unchecked, as are the density, the permittivity and the bonds.", "properties": {}}, "known_limit": "Where our DFT code holds a lanthanide's 4f shell in the core, it uses pslibrary's PAW files with an added f projector. That projector was set by agreement with VASP, so a repeat in VASP isn't wholly independent.", "caveats": ["The potential feels no long-range field, and it sets where the ions near the interface end up, and so the interface's dipole. Melting eight pairs again in r²SCAN moved their mean barriers by up to 0.7 eV, and the standard errors leave that out.", "A stack has a gap if r²SCAN gives it over 0.3 eV at its one k-point. The others are averaged in, and the mean is unsound if they are the majority.", "The learned potential treated Pr as La. DFT has Pr with its 4f shell in the core, so the edges leave out any 4f levels.", "By our own rule, a cell is partly crystallised if its cations' strongest Bragg peak is over half a perfect crystal's. Glassy ones have 0.15 to 0.4 of it, and some lie between.", "The hybrid's gaps of these glasses can miss those of real films by about 2 eV either way. Silica's is 9.9 eV against a measured 8.9 (Afanas'ev and Stesmans, 2000)."], "this_stack": {"electron_barrier_ev": 2.025, "hole_barrier_ev": 2.508, "r2scan_gap_at_one_k_point_ev": 0.678}, "mean_of_all_stacks": {"electron_barrier_ev": 2.487, "hole_barrier_ev": 2.048, "percent_with_a_gap": 80.0}, "partly_crystallised": false, "strongest_bragg_peak_of_the_cations": 0.241, "mean_atom_of_the_channel_faces": {"bonds_to_insulator_anions": 2.062, "bonds_to_insulator_cations": 0.0, "bonds_along_the_face": 0.0, "share_with_under_four_bonds": 0.0}, "largest_force_left_ev_angstrom": 0.058, "quench_ps": 14.1, "structure_from_learned_potential": {"lattice_angstrom": [[11.361, 0.0, 0.0], [0.0, 11.361, 0.0], [0.0, 0.0, 33.796]], "sites_fractional": [["Ge", 0.9797, 0.9923, 0.4181], ["Ge", 0.2569, 0.2875, 0.4395], ["Ge", 0.9955, 0.4952, 0.4161], ["Ge", 0.2836, 0.7816, 0.4243], ["Ge", 0.4852, 0.0042, 0.421], ["Ge", 0.7779, 0.2774, 0.4162], ["Ge", 0.5032, 0.4703, 0.426], ["Ge", 0.783, 0.7635, 0.4232], ["Ge", 0.1415, 0.3726, 0.3821], ["Ge", 0.3649, 0.146, 0.3811], ["Ge", 0.1348, 0.8824, 0.381], ["Ge", 0.3872, 0.624, 0.3857], ["Ge", 0.6268, 0.3751, 0.3755], ["Ge", 0.8765, 0.1273, 0.3748], ["Ge", 0.6272, 0.8754, 0.384], ["Ge", 0.883, 0.6333, 0.3757], ["Ge", 0.0087, 0.2542, 0.3371], ["Ge", 0.2567, 0.0085, 0.3376], ["Ge", 0.0101, 0.7584, 0.3365], ["Ge", 0.2579, 0.5051, 0.3396], ["Ge", 0.5007, 0.2467, 0.3358], ["Ge", 0.7455, 0.9982, 0.3371], ["Ge", 0.505, 0.7498, 0.3396], ["Ge", 0.7524, 0.5057, 0.3361], ["Ge", 0.125, 0.125, 0.2941], ["Ge", 0.375, 0.375, 0.2941], ["Ge", 0.125, 0.625, 0.2941], ["Ge", 0.375, 0.875, 0.2941], ["Ge", 0.625, 0.125, 0.2941], ["Ge", 0.875, 0.375, 0.2941], ["Ge", 0.625, 0.625, 0.2941], ["Ge", 0.875, 0.875, 0.2941], ["Ge", 0.0, 0.0, 0.2521], ["Ge", 0.25, 0.25, 0.2521], ["Ge", 0.0, 0.5, 0.2521], ["Ge", 0.25, 0.75, 0.2521], ["Ge", 0.5, 0.0, 0.2521], ["Ge", 0.75, 0.25, 0.2521], ["Ge", 0.5, 0.5, 0.2521], ["Ge", 0.75, 0.75, 0.2521], ["Ge", 0.125, 0.375, 0.2101], ["Ge", 0.375, 0.125, 0.2101], ["Ge", 0.125, 0.875, 0.2101], ["Ge", 0.375, 0.625, 0.2101], ["Ge", 0.625, 0.375, 0.2101], ["Ge", 0.875, 0.125, 0.2101], ["Ge", 0.625, 0.875, 0.2101], ["Ge", 0.875, 0.625, 0.2101], ["Ge", 0.0, 0.25, 0.1681], ["Ge", 0.25, 0.0, 0.1681], ["Ge", 0.0, 0.75, 0.1681], ["Ge", 0.25, 0.5, 0.1681], ["Ge", 0.5, 0.25, 0.1681], ["Ge", 0.75, 0.0, 0.1681], ["Ge", 0.5, 0.75, 0.1681], ["Ge", 0.75, 0.5, 0.1681], ["Ge", 0.125, 0.125, 0.1261], ["Ge", 0.375, 0.375, 0.1261], ["Ge", 0.125, 0.625, 0.1261], ["Ge", 0.375, 0.875, 0.1261], ["Ge", 0.625, 0.125, 0.1261], ["Ge", 0.875, 0.375, 0.1261], ["Ge", 0.625, 0.625, 0.1261], ["Ge", 0.875, 0.875, 0.1261], ["Ge", 0.0008, 0.0001, 0.0812], ["Ge", 0.2492, 0.2488, 0.0824], ["Ge", 0.001, 0.5018, 0.0844], ["Ge", 0.2456, 0.7548, 0.0847], ["Ge", 0.5016, 0.9999, 0.0825], ["Ge", 0.7501, 0.2522, 0.0863], ["Ge", 0.4984, 0.5032, 0.084], ["Ge", 0.7518, 0.7519, 0.082], ["Ge", 0.1197, 0.3745, 0.0422], ["Ge", 0.3822, 0.1318, 0.04], ["Ge", 0.1361, 0.8804, 0.0377], ["Ge", 0.3681, 0.6288, 0.0445], ["Ge", 0.6409, 0.3901, 0.0454], ["Ge", 0.8693, 0.1322, 0.0427], ["Ge", 0.6264, 0.8746, 0.0389], ["Ge", 0.8909, 0.6367, 0.0413], ["Ge", 0.9669, 0.2803, 0.001], ["Ge", 0.2847, 0.9859, 0.9956], ["Ge", 0.0362, 0.7326, 0.995], ["Ge", 0.2352, 0.512, 0.0032], ["Ge", 0.5342, 0.2532, 0.0051], ["Ge", 0.7279, 0.0298, 0.9998], ["Ge", 0.4798, 0.7579, 0.0012], ["Ge", 0.7777, 0.5012, 0.0017], ["O", 0.0028, 0.4366, 0.65], ["O", 0.1258, 0.6096, 0.9792], ["Pr", 0.6297, 0.5823, 0.5885], ["O", 0.2965, 0.4494, 0.9612], ["Ga", 0.8414, 0.7493, 0.5169], ["O", 0.0179, 0.5551, 0.4647], ["O", 0.7193, 0.9497, 0.7182], ["Ga", 0.9157, 0.0145, 0.5901], ["O", 0.8122, 0.7622, 0.8054], ["O", 0.3835, 0.1703, 0.53], ["O", 0.9892, 0.0977, 0.6305], ["O", 0.5054, 0.6755, 0.9587], ["Ga", 0.6174, 0.3046, 0.5896], ["O", 0.8927, 0.0729, 0.7684], ["O", 0.5909, 0.166, 0.6184], ["Ga", 0.4529, 0.1105, 0.643], ["Ga", 0.6798, 0.3066, 0.7433], ["O", 0.8819, 0.3925, 0.4324], ["Pr", 0.7768, 0.5286, 0.8119], ["O", 0.9226, 0.5507, 0.7594], ["Pr", 0.119, 0.2517, 0.6396], ["Pr", 0.179, 0.5213, 0.6937], ["Pr", 0.4159, 0.4883, 0.8151], ["O", 0.2817, 0.6188, 0.781], ["O", 0.5863, 0.6012, 0.7924], ["Pr", 0.8963, 0.0859, 0.6913], ["Pr", 0.2067, 0.5142, 0.9051], ["O", 0.3881, 0.8897, 0.4436], ["Pr", 0.8116, 0.4832, 0.6815], ["Pr", 0.0174, 0.0297, 0.9339], ["O", 0.3857, 0.5537, 0.6919], ["Ga", 0.6351, 0.0371, 0.5836], ["Pr", 0.9733, 0.2818, 0.7695], ["O", 0.5946, 0.4701, 0.4682], ["O", 0.2294, 0.4324, 0.8384], ["O", 0.7852, 0.6848, 0.4689], ["O", 0.1371, 0.4046, 0.7528], ["O", 0.4171, 0.3013, 0.7855], ["O", 0.6208, 0.1558, 0.7513], ["Pr", 0.5987, 0.8063, 0.8185], ["Pr", 0.0963, 0.5517, 0.8016], ["Pr", 0.5446, 0.2682, 0.4972], ["O", 0.5091, 0.9398, 0.5725], ["Ga", 0.1141, 0.6543, 0.4915], ["Pr", 0.1136, 0.8298, 0.6527], ["Ga", 0.1355, 0.414, 0.5299], ["O", 0.192, 0.3124, 0.5691], ["O", 0.7639, 0.4899, 0.8809], ["O", 0.4344, 0.1806, 0.6922], ["O", 0.9338, 0.089, 0.5432], ["Ga", 0.7354, 0.0413, 0.763], ["O", 0.3147, 0.163, 0.862], ["Pr", 0.9106, 0.3275, 0.8906], ["Pr", 0.7986, 0.6901, 0.9058], ["O", 0.3154, 0.14, 0.616], ["Ga", 0.2655, 0.6399, 0.5786], ["O", 0.1802, 0.5712, 0.5361], ["O", 0.9821, 0.0796, 0.4611], ["O", 0.658, 0.145, 0.5433], ["O", 0.1061, 0.7097, 0.7113], ["O", 0.0723, 0.9228, 0.8762], ["O", 0.8065, 0.6158, 0.5464], ["O", 0.9773, 0.4201, 0.5401], ["O", 0.9946, 0.797, 0.9478], ["Pr", 0.3892, 0.9709, 0.5156], ["Pr", 0.4202, 0.8176, 0.6241], ["O", 0.5798, 0.7081, 0.6453], ["O", 0.8763, 0.1174, 0.8837], ["O", 0.3971, 0.5676, 0.8835], ["O", 0.6619, 0.4166, 0.6295], ["O", 0.9391, 0.8801, 0.6838], ["Pr", 0.2415, 0.9929, 0.8275], ["O", 0.2359, 0.7354, 0.4717], ["Pr", 0.5504, 0.6389, 0.7233], ["O", 0.7044, 0.3374, 0.7966], ["O", 0.2328, 0.0428, 0.9506], ["O", 0.1386, 0.1857, 0.8055], ["Pr", 0.9114, 0.9366, 0.8276], ["O", 0.0006, 0.6451, 0.8747], ["Ga", 0.0771, 0.7706, 0.8969], ["O", 0.1763, 0.35, 0.4826], ["O", 0.3896, 0.875, 0.978], ["O", 0.771, 0.8824, 0.5302], ["Pr", 0.9755, 0.5631, 0.593], ["Pr", 0.4339, 0.1794, 0.917], ["Ga", 0.7435, 0.0301, 0.901], ["O", 0.868, 0.3879, 0.979], ["O", 0.736, 0.247, 0.4661], ["O", 0.6163, 0.4297, 0.7152], ["O", 0.7986, 0.0018, 0.9542], ["O", 0.1837, 0.9751, 0.5235], ["O", 0.2503, 0.1428, 0.4569], ["Pr", 0.8041, 0.4641, 0.4976], ["Pr", 0.5629, 0.4921, 0.9165], ["O", 0.9532, 0.3968, 0.8272], ["Pr", 0.4626, 0.3827, 0.6666], ["O", 0.7543, 0.6722, 0.7091], ["O", 0.485, 0.8107, 0.7532], ["O", 0.4022, 0.3547, 0.4465], ["O", 0.2603, 0.3414, 0.6773], ["Ga", 0.3424, 0.2468, 0.575], ["O", 0.2936, 0.8643, 0.6807], ["O", 0.521, 0.9672, 0.6561], ["O", 0.8691, 0.8908, 0.439], ["O", 0.3169, 0.0211, 0.7637], ["O", 0.0705, 0.1817, 0.7073], ["O", 0.7912, 0.8854, 0.8818], ["O", 0.224, 0.7238, 0.907], ["O", 0.5975, 0.0894, 0.8918], ["O", 0.164, 0.6269, 0.6225], ["O", 0.6639, 0.393, 0.5461], ["O", 0.0854, 0.846, 0.7893], ["Pr", 0.5596, 0.2006, 0.8234], ["O", 0.6105, 0.7016, 0.8794], ["O", 0.5387, 0.0581, 0.4676], ["O", 0.7672, 0.9856, 0.6113], ["O", 0.727, 0.5753, 0.9601], ["O", 0.4052, 0.8815, 0.8445], ["O", 0.2458, 0.8037, 0.5741], ["O", 0.4233, 0.6312, 0.5841], ["O", 0.8199, 0.6276, 0.6293], ["Ga", 0.196, 0.2731, 0.8477], ["Pr", 0.4167, 0.7733, 0.9034], ["Pr", 0.1068, 0.1522, 0.5084], ["O", 0.1091, 0.3128, 0.892], ["O", 0.455, 0.3511, 0.5916], ["Pr", 0.9198, 0.7551, 0.7436], ["Ga", 0.1081, 0.8604, 0.5502], ["Pr", 0.7885, 0.0481, 0.4955], ["O", 0.5069, 0.3319, 0.8736], ["Pr", 0.495, 0.9961, 0.7238], ["O", 0.0044, 0.8751, 0.5916], ["O", 0.5108, 0.3244, 0.9594], ["O", 0.0145, 0.7532, 0.5201], ["O", 0.8235, 0.2873, 0.7168], ["Pr", 0.2608, 0.8017, 0.7496], ["O", 0.6792, 0.9993, 0.8111], ["Pr", 0.7453, 0.819, 0.6575], ["O", 0.0, 0.2141, 0.9561], ["O", 0.6122, 0.1273, 0.9845], ["Pr", 0.2667, 0.226, 0.7424]]}, "structure_after_r2scan": {"lattice_angstrom": [[11.361, 0.0, 0.0], [0.0, 11.361, 0.0], [0.0, 0.0, 33.796]], "sites_fractional": [["Ge", 0.9726, 0.9912, 0.4176], ["Ge", 0.2406, 0.2804, 0.4395], ["Ge", 0.982, 0.4933, 0.4163], ["Ge", 0.2718, 0.7756, 0.4239], ["Ge", 0.4693, 0.9988, 0.4184], ["Ge", 0.7675, 0.2743, 0.4154], ["Ge", 0.4882, 0.462, 0.4245], ["Ge", 0.7757, 0.7621, 0.4217], ["Ge", 0.1311, 0.3727, 0.3833], ["Ge", 0.3532, 0.1438, 0.3797], ["Ge", 0.1281, 0.8807, 0.381], ["Ge", 0.3791, 0.6226, 0.3852], ["Ge", 0.6163, 0.37, 0.3748], ["Ge", 0.8712, 0.1265, 0.3746], ["Ge", 0.6192, 0.8741, 0.3836], ["Ge", 0.8758, 0.6321, 0.3748], ["Ge", 0.0053, 0.2524, 0.3369], ["Ge", 0.2525, 0.0038, 0.3363], ["Ge", 0.0064, 0.7552, 0.336], ["Ge", 0.2524, 0.5009, 0.3393], ["Ge", 0.4942, 0.2399, 0.3346], ["Ge", 0.7425, 0.9957, 0.3366], ["Ge", 0.5011, 0.7468, 0.3387], ["Ge", 0.7469, 0.5008, 0.3358], ["Ge", 0.125, 0.125, 0.2941], ["Ge", 0.375, 0.375, 0.2941], ["Ge", 0.125, 0.625, 0.2941], ["Ge", 0.375, 0.875, 0.2941], ["Ge", 0.625, 0.125, 0.2941], ["Ge", 0.875, 0.375, 0.2941], ["Ge", 0.625, 0.625, 0.2941], ["Ge", 0.875, 0.875, 0.2941], ["Ge", 0.0, 0.0, 0.2521], ["Ge", 0.25, 0.25, 0.2521], ["Ge", 0.0, 0.5, 0.2521], ["Ge", 0.25, 0.75, 0.2521], ["Ge", 0.5, 0.0, 0.2521], ["Ge", 0.75, 0.25, 0.2521], ["Ge", 0.5, 0.5, 0.2521], ["Ge", 0.75, 0.75, 0.2521], ["Ge", 0.125, 0.375, 0.2101], ["Ge", 0.375, 0.125, 0.2101], ["Ge", 0.125, 0.875, 0.2101], ["Ge", 0.375, 0.625, 0.2101], ["Ge", 0.625, 0.375, 0.2101], ["Ge", 0.875, 0.125, 0.2101], ["Ge", 0.625, 0.875, 0.2101], ["Ge", 0.875, 0.625, 0.2101], ["Ge", 0.0, 0.25, 0.1681], ["Ge", 0.25, 0.0, 0.1681], ["Ge", 0.0, 0.75, 0.1681], ["Ge", 0.25, 0.5, 0.1681], ["Ge", 0.5, 0.25, 0.1681], ["Ge", 0.75, 0.0, 0.1681], ["Ge", 0.5, 0.75, 0.1681], ["Ge", 0.75, 0.5, 0.1681], ["Ge", 0.125, 0.125, 0.1261], ["Ge", 0.375, 0.375, 0.1261], ["Ge", 0.125, 0.625, 0.1261], ["Ge", 0.375, 0.875, 0.1261], ["Ge", 0.625, 0.125, 0.1261], ["Ge", 0.875, 0.375, 0.1261], ["Ge", 0.625, 0.625, 0.1261], ["Ge", 0.875, 0.875, 0.1261], ["Ge", 0.9997, 1.0, 0.0816], ["Ge", 0.2486, 0.2472, 0.0821], ["Ge", 1.0, 0.5016, 0.0841], ["Ge", 0.2463, 0.7525, 0.0849], ["Ge", 0.499, 0.0013, 0.0819], ["Ge", 0.7479, 0.2536, 0.0861], ["Ge", 0.4981, 0.5032, 0.084], ["Ge", 0.7503, 0.7525, 0.0819], ["Ge", 0.1168, 0.3715, 0.0416], ["Ge", 0.377, 0.129, 0.0374], ["Ge", 0.1321, 0.8751, 0.0382], ["Ge", 0.3668, 0.6263, 0.0436], ["Ge", 0.6364, 0.3884, 0.0438], ["Ge", 0.866, 0.1304, 0.0429], ["Ge", 0.6214, 0.8729, 0.0381], ["Ge", 0.8855, 0.6332, 0.0404], ["Ge", 0.9638, 0.2746, 0.0001], ["Ge", 0.275, 0.9785, 0.9942], ["Ge", 0.0327, 0.7272, 0.9943], ["Ge", 0.2322, 0.5087, 0.0029], ["Ge", 0.5296, 0.2523, 0.0031], ["Ge", 0.7228, 0.0295, 0.9998], ["Ge", 0.4744, 0.7563, 0.9994], ["Ge", 0.7749, 0.4973, 1.0], ["O", 0.9605, 0.4144, 0.6433], ["O", 0.123, 0.6057, 0.9785], ["Pr", 0.6105, 0.5825, 0.5892], ["O", 0.2937, 0.4444, 0.9612], ["Ga", 0.8246, 0.7421, 0.5157], ["O", 0.0047, 0.5497, 0.4649], ["O", 0.7011, 0.9371, 0.7174], ["Ga", 0.8972, 0.0139, 0.5906], ["O", 0.7985, 0.7587, 0.8044], ["O", 0.3651, 0.1727, 0.5293], ["O", 0.9584, 0.1062, 0.6302], ["O", 0.5039, 0.674, 0.9573], ["Ga", 0.5844, 0.3069, 0.59], ["O", 0.8746, 0.0607, 0.7692], ["O", 0.5639, 0.16, 0.6129], ["Ga", 0.4297, 0.1048, 0.6414], ["Ga", 0.6665, 0.2946, 0.7408], ["O", 0.8645, 0.394, 0.4316], ["Pr", 0.7583, 0.5161, 0.8109], ["O", 0.9112, 0.5423, 0.7628], ["Pr", 0.0941, 0.2552, 0.6409], ["Pr", 0.1808, 0.5151, 0.7077], ["Pr", 0.3976, 0.4772, 0.8126], ["O", 0.2552, 0.6002, 0.774], ["O", 0.5691, 0.59, 0.7909], ["Pr", 0.8885, 0.074, 0.6928], ["Pr", 0.2035, 0.5072, 0.9052], ["O", 0.3764, 0.8835, 0.4424], ["Pr", 0.787, 0.4696, 0.6774], ["Pr", 0.0001, 0.0181, 0.9319], ["O", 0.3763, 0.5461, 0.6943], ["Ga", 0.6149, 0.0283, 0.5804], ["Pr", 0.9542, 0.2709, 0.7713], ["O", 0.5801, 0.4617, 0.4663], ["O", 0.216, 0.424, 0.8392], ["O", 0.7764, 0.6774, 0.4662], ["O", 0.1192, 0.3857, 0.7573], ["O", 0.4026, 0.2918, 0.7837], ["O", 0.606, 0.1447, 0.7488], ["Pr", 0.5797, 0.7962, 0.8155], ["Pr", 0.0745, 0.5414, 0.8062], ["Pr", 0.5314, 0.2586, 0.495], ["O", 0.4866, 0.9305, 0.5708], ["Ga", 0.0989, 0.6495, 0.4925], ["Pr", 0.0942, 0.7993, 0.651], ["Ga", 0.11, 0.4056, 0.5282], ["O", 0.1625, 0.2984, 0.5671], ["O", 0.7511, 0.4853, 0.88], ["O", 0.4143, 0.1725, 0.6913], ["O", 0.9237, 0.0794, 0.5421], ["Ga", 0.7183, 0.028, 0.7623], ["O", 0.3, 0.1571, 0.8624], ["Pr", 0.899, 0.3224, 0.8928], ["Pr", 0.7917, 0.6856, 0.9035], ["O", 0.29, 0.1351, 0.6156], ["Ga", 0.2436, 0.6245, 0.5812], ["O", 0.1608, 0.5609, 0.5364], ["O", 0.9764, 0.0762, 0.4607], ["O", 0.6359, 0.1205, 0.5364], ["O", 0.0862, 0.6984, 0.7118], ["O", 0.0659, 0.9167, 0.8744], ["O", 0.7813, 0.6096, 0.5442], ["O", 0.9514, 0.414, 0.537], ["O", 0.9875, 0.7905, 0.9473], ["Pr", 0.3839, 0.975, 0.5132], ["Pr", 0.4011, 0.8116, 0.6231], ["O", 0.5617, 0.7033, 0.6452], ["O", 0.8656, 0.1179, 0.8831], ["O", 0.3898, 0.5621, 0.881], ["O", 0.635, 0.4148, 0.6288], ["O", 0.9219, 0.8682, 0.6825], ["Pr", 0.2302, 0.9869, 0.8277], ["O", 0.2214, 0.724, 0.47], ["Pr", 0.5405, 0.6319, 0.7219], ["O", 0.695, 0.3239, 0.7941], ["O", 0.2102, 0.0282, 0.9508], ["O", 0.1191, 0.1732, 0.8076], ["Pr", 0.9057, 0.9261, 0.8255], ["O", 0.9893, 0.6407, 0.8732], ["Ga", 0.0687, 0.7652, 0.8957], ["O", 0.1546, 0.336, 0.482], ["O", 0.3823, 0.8709, 0.9755], ["O", 0.748, 0.8732, 0.5256], ["Pr", 0.9521, 0.5476, 0.5912], ["Pr", 0.4334, 0.1814, 0.914], ["Ga", 0.7355, 0.0262, 0.8996], ["O", 0.8689, 0.386, 0.9781], ["O", 0.7247, 0.2399, 0.4647], ["O", 0.6004, 0.4175, 0.7136], ["O", 0.79, 0.9982, 0.9537], ["O", 0.18, 0.9606, 0.5242], ["O", 0.2407, 0.1342, 0.4556], ["Pr", 0.7811, 0.4599, 0.4963], ["Pr", 0.5584, 0.4904, 0.9137], ["O", 0.9364, 0.3871, 0.8285], ["Pr", 0.4402, 0.3734, 0.6681], ["O", 0.7433, 0.6584, 0.7074], ["O", 0.4653, 0.8012, 0.7513], ["O", 0.3853, 0.3507, 0.4459], ["O", 0.2389, 0.337, 0.6805], ["Ga", 0.317, 0.2424, 0.5752], ["O", 0.2723, 0.8464, 0.6782], ["O", 0.5002, 0.964, 0.6548], ["O", 0.8607, 0.8896, 0.4374], ["O", 0.301, 0.0094, 0.7624], ["O", 0.0568, 0.1713, 0.7085], ["O", 0.7962, 0.8839, 0.8834], ["O", 0.2139, 0.7145, 0.9046], ["O", 0.5896, 0.083, 0.8891], ["O", 0.1356, 0.6028, 0.6224], ["O", 0.6343, 0.3807, 0.5446], ["O", 0.0747, 0.8432, 0.7898], ["Pr", 0.5483, 0.1917, 0.82], ["O", 0.6016, 0.6983, 0.8778], ["O", 0.5223, 0.0566, 0.464], ["O", 0.7459, 0.9747, 0.6081], ["O", 0.7247, 0.5692, 0.958], ["O", 0.395, 0.8718, 0.8437], ["O", 0.2176, 0.789, 0.581], ["O", 0.4022, 0.6247, 0.5849], ["O", 0.7976, 0.6242, 0.6265], ["Ga", 0.1789, 0.2652, 0.8488], ["Pr", 0.4077, 0.7639, 0.9018], ["Pr", 0.1017, 0.1391, 0.51], ["O", 0.0982, 0.3159, 0.8934], ["O", 0.4227, 0.3496, 0.5951], ["Pr", 0.9021, 0.7414, 0.7421], ["Ga", 0.0935, 0.8552, 0.5521], ["Pr", 0.7826, 0.0426, 0.4942], ["O", 0.4999, 0.3283, 0.8707], ["Pr", 0.4808, 0.9896, 0.7224], ["O", 0.9889, 0.8772, 0.5927], ["O", 0.5106, 0.3237, 0.9572], ["O", 0.9988, 0.7479, 0.5211], ["O", 0.8107, 0.2761, 0.7154], ["Pr", 0.2428, 0.7974, 0.7477], ["O", 0.6508, 0.9915, 0.8092], ["Pr", 0.7321, 0.8129, 0.6563], ["O", 0.9901, 0.2048, 0.9557], ["O", 0.6099, 0.1276, 0.9832], ["Pr", 0.2458, 0.2113, 0.7421]]}, "definitions": "The barrier for holes is the channel's valence edge less the insulator's, and that for electrons is the insulator's conduction edge less the channel's. By our own rule, the glass's valence edge passes over one filled level for every 20 anions, which in oxides usually puts it 0.2 to 0.7 eV under the highest, and with nitrogen can put it further. Its conduction edge passes over up to as many empty levels that are spread over fewer than ten atoms.", "run_times": ["r²SCAN and HSE06 on the channel's crystal in our DFT code (8 atoms): 44 s on 16 vCPUs (Intel Xeon).", "melt, quench and vibrations of the glass with PET-MAD, 6 runs (100 atoms): 1,234 to 2,004 s each on 4 vCPUs (AMD EPYC, Intel Xeon).", "r²SCAN relaxation of the glass in our DFT code, 6 runs (100 atoms): 270 to 1,003 s each on 16 vCPUs (AMD EPYC, Intel Xeon).", "levels of the glass in our DFT code, once with HSE06 and twice with dielectric-dependent PBE0, 6 runs (100 atoms): 258 to 734 s each on 16 vCPUs (AMD EPYC, Intel Xeon).", "melt and quench of the insulator on the channel with PET-MAD, 10 runs (229 atoms): 833 to 2,059 s each on 16 vCPUs (AMD EPYC, Intel Xeon).", "r²SCAN relaxation of the stack in our DFT code, 10 runs (229 atoms): 389 to 681 s each on 16 vCPUs (AMD EPYC, Intel Xeon)."]}